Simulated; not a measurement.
{"formula": "Ti1.5In0.5O3", "space_group": "R-3c", "property": "random alloy", "of": {"alloy": "(Ti1-xInx)2O3", "x": 0.25}, "method": {"name": "r²SCAN+U (U = 1.4 eV on Ti) on a special quasirandom cell of 60 atoms, at 0 K and without the entropy of mixing; the gap is HSE06's without spin–orbit coupling, from that cell's highest filled level to its lowest empty one", "program": "The DFT code, and icet 4.0 for the arrangement", "known_error": "In our tests on seven magnetic oxides of Ti or V, HSE06's gap was 0.9 to 2.2 eV wider than the measured one."}, "notes": ["The gap is that of one small arrangement, whose outermost levels may lie on a few atoms, so it can differ in a larger cell.", "HSE06 can hold up the moments of an open d shell, and open a false gap in a compound that is really a metal, or make a real gap far too wide.", "r²SCAN+U can choose the wrong magnetic order for an end member, or give one to a crystal that really has none.", "The distances are means over each shared site's 6 nearest atoms.", "The formation energy is relative to tetragonal In, Ti's fitted energy and O₂'s fitted energy.", "The TiO₂ on the hull lies 8 meV per atom below its usual form, which is in space group P4_2/mnm (COD 9001681)."], "caution": "Some of these results are doubtful; see the notes after them.", "values": {"band_gap_eV": 1.87, "mixing_energy_meV_per_atom": 19.3, "interaction_parameter_eV_per_shared_site": 0.257, "formation_energy_eV_per_atom": -2.811, "net_spin_moment_μB_per_atom": 0.0, "mean_sizes_of_spin_moments_in_atomic_spheres_μB": {"Ti": 0.66}, "density_g_per_cm3": 5.19, "volume_Å3_per_atom": 11.33, "volume_above_vegards_law_percent": 0.3, "mean_nearest_neighbour_distances_Å": {"Ti–O": 2.08, "In–O": 2.18}}, "structure": {"cell": {"a": 5.275, "c": 14.111}, "sites": [[{"Ti": 0.75, "In": 0.25}, "12c", 0, 0, 0.1463], ["O", "18e", 0.3017, 0, 0.25]], "relaxed_in": "r²SCAN+U", "starting_structure": "one between the relaxed Ti2O3 and In2O3, both begun in the structure of Ti2O3, which is a measured one from the Crystallography Open Database"}, "ground_state": {"method": "r²SCAN+U", "program": "dft", "energy_above_hull_meV_per_atom": 160}, "notes_on_the_results": {"notes": ["Those differ slightly, which adds to the error of any difference between the runs, and can by itself fail a check.", "Among measured and predicted phases the hull is of TiO2 (I4_1/amd) and In, and lies 141 meV per atom below the end members in this structure, from which the mixing energy is taken.", "The cell's spins were started in the antiferromagnetic order that was found for Ti2O3, with its ions' orbitals filled as in the end members. No other start was tried, so a lower state may exist, and a real alloy's spins may be disordered. The mixing energy is taken from each end member's own lowest state, which for In2O3 has no moments.", "A U can give moments to a compound with one d electron that really has none, as it does the metal SrVO₃, and VO₂, whose ions really pair. An end member here has similarly small moments, so the alloy's values may share that doubt.", "The structure is the supercell's average, in Ti2O3's symmetry, and the atoms lie up to 0.15 Å from its sites. A learned potential took the relaxation's first steps, and DFT finished it."]}, "run_times": {"this_property": ["r²SCAN+U single point, 10 runs (spin-polarised): from 7 s (10 atoms, 6×6×6 k-mesh, light settings) to 83 s (20 atoms, 108 k-points, light settings) on 4 vCPUs, summing to 5.6 min.", "r²SCAN+U search for the lowest filling of the orbitals, 6 runs (spin-polarised, light settings): from 10 s (20 atoms, 18 k-points) to 5.5 min (10 atoms, 3×3×3 k-mesh) on 4 vCPUs, summing to 14 min.", "r²SCAN+U single point, 39 runs: from 3 s (10 atoms, 5×5×5 k-mesh, light settings) to 3.0 min (20 atoms, 256 k-points, spin-polarised) on 4 vCPUs, summing to 17 min.", "r²SCAN+U single point, 2 runs (20 atoms, spin-polarised): 13 s (200 k-points) and 43 s (256 k-points) on 16 vCPUs (AMD EPYC).", "r²SCAN+U relaxation, 6 runs: from 6 s (10 atoms, 432 k-points, 7 steps) to 39 s (10 atoms, 336 k-points, spin-polarised, 2 steps) on 16 vCPUs, summing to 2.1 min.", "r²SCAN+U relaxation, 3 runs (spin-polarised): from 3 s (20 atoms, 90 k-points, 2 steps) to 6 s (20 atoms, 90 k-points, 14 steps) on one H100 GPU, summing to 13 s.", "r²SCAN+U relaxation, 14 runs: from 8 s (10 atoms, 108 k-points, spin-polarised, 7 steps) to 2.8 min (10 atoms, 180 k-points, spin-polarised, 11 steps) on 4 vCPUs, summing to 14 min.", "r²SCAN+U single point with band energies (20 atoms, 256 k-points, bands at 306 k-points, spin-polarised): 3.0 min on 16 vCPUs (Intel Xeon).", "r²SCAN+U single point with band energies, 2 runs (20 atoms, 256 k-points, spin-polarised): 53 s (bands at 30 k-points) and 85 s (bands at 41 k-points) on 4 vCPUs.", "The learned potential PET-MAD, first guess at the structure, which DFT may not use (20 atoms): 14 s on 4 vCPUs (AMD EPYC).", "r²SCAN single point, 2 runs (20 atoms, spin-polarised): 13 s (40 k-points) and 14 s (60 k-points) on 16 vCPUs (Intel Xeon).", "r²SCAN single point (10 atoms, 7×7×7 k-mesh): 17 s on 4 vCPUs (Intel Xeon).", "r²SCAN relaxation, 4 runs (20 atoms): from 8 s (24 k-points, 2 steps) to 25 s (168 k-points, 2 steps) on 16 vCPUs (Intel Xeon), summing to 59 s.", "r²SCAN single point with band energies, 3 runs (10 atoms, 7×7×7 k-mesh): from 18 s (bands at 21 k-points) to 23 s (bands at 61 k-points) on 4 vCPUs (Intel Xeon), summing to 60 s.", "The learned potential PET-OMat, relaxations of the shaken end members, with the choice of their supercell (60 atoms): 35 s on 4 vCPUs (AMD EPYC).", "icet and the learned potential PET-OMat, search for a special quasirandom structure, and its relaxation to start DFT from (60 atoms): 51 s on 4 vCPUs (AMD EPYC).", "r²SCAN+U relaxation, unconverged, 3 runs (60 atoms, 36 k-points, spin-polarised): from 5.0 min (6 steps) to 16 min (7 steps) on 16 vCPUs, summing to 34 min.", "r²SCAN+U relaxation (60 atoms, 36 k-points, spin-polarised, 6 steps): 7.7 min on 16 vCPUs (Intel Xeon).", "r²SCAN+U single point (60 atoms, 4×4×4 k-mesh, spin-polarised): 15 min on 16 vCPUs (Intel Xeon).", "r²SCAN+U single point with band energies, 3 runs (60 atoms, 4×4×4 k-mesh, spin-polarised): from 3.7 min (bands at 15 k-points) to 8.5 min (bands at 29 k-points) on 16 vCPUs, summing to 17 min.", "HSE06 single point with band energies (60 atoms, 12 k-points, bands at 1 k-point, spin-polarised): 71 min on 32 vCPUs (Intel Xeon).", "PBEsol+U single point, 2 runs (60 atoms, 8 k-points, spin-polarised): 11 to 33 s each on 16 vCPUs.", "PBEsol+U search for the lowest filling of the orbitals (60 atoms, 8 k-points, spin-polarised, light settings): 2.7 min on 16 vCPUs (AMD EPYC).", "HSE06 single point with band energies (60 atoms, 12 k-points, bands at 1 k-point, spin-polarised): 2.5 min on 32 vCPUs (Intel Xeon).", "Together these used 66 vCPU-hours and 13 s of an H100.", "Its runs, timed or not, include those on its pure end members."]}}